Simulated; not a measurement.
{"formula": "CaPd5In2", "space_group": "Immm", "property": "electric field gradients and quadrupole couplings", "method": {"name": "r²SCAN", "program": "our DFT code", "known_error": "In our tests on 74 crystals, 83 quadrupole couplings of various elements lay typically 10% from the measured ones, and within 25% four times in five, though small ones can be far off."}, "notes": ["The gradients are for atoms at rest. Vzz is the tensor's principal value of largest size. A coupling is the size of eQVzz/h, for the isotope's tabulated quadrupole moment Q (Stone, IAEA, INDC(NDS)-0833, 2021). A site's number counts its element's sites in the structure's order.", "Spin–orbit coupling is left out, which can move the gradients at and beside In. In our tests it moved some heavy elements' by next to nothing, and Bi's in Bi₂Se₃ by over half."], "caution": "Some of these results are doubtful; see the notes after them.", "values": {"sites": {"Ca": {"Vzz_1e21_V_per_m2": 2.17, "asymmetry": 0.54, "isotope": "43Ca", "quadrupole_coupling_size_MHz": 2.14, "highest_NQR_line_MHz": 0.444}, "Pd1": {"Vzz_1e21_V_per_m2": 5.53, "asymmetry": 0.94, "isotope": "105Pd", "quadrupole_coupling_size_MHz": 88.2, "highest_NQR_line_MHz": 23.6}, "Pd2": {"Vzz_1e21_V_per_m2": -6.98, "asymmetry": 0.1, "isotope": "105Pd", "quadrupole_coupling_size_MHz": 111, "highest_NQR_line_MHz": 33.4}, "In": {"Vzz_1e21_V_per_m2": -15.1, "asymmetry": 0.04, "Vzz_axis": "along c (towards a neighbouring Pd)", "isotope": "115In", "quadrupole_coupling_size_MHz": 282, "highest_NQR_line_MHz": 47.0}}}, "structure": {"cell": {"a": 4.165, "b": 5.774, "c": 12.618}, "sites": [["Ca", "2a", 0, 0, 0], ["Pd", "2d", 0.5, 0, 0.5], ["Pd", "8l", 0, 0.2376, 0.3875], ["In", "4j", 0.5, 0, 0.2853]], "relaxed_in": "r²SCAN", "starting_structure": "a guess, made by putting other elements into a known structure and scaling its cell"}, "ground_state": {"method": "r²SCAN", "program": "our DFT code", "energy_above_hull_meV_per_atom": 87, "magnetic_order": "none"}, "notes_on_the_results": {"notes": ["By Löwdin's projections, In's p orbital along the axis of Vzz holds 0.77 electrons, and the two across it 0.56 each on average. These counts move charge from anions to cations, so they compare only between sites with like neighbours, and to about 0.03 electron. In our tests such counts followed large changes of a gradient, but not always those of about 10%.", "The gradient at Pd1 and Pd2 is what is left of large parts that cancel. In our repeats of gradients over 0.3 × 10²¹ V/m² that passed our other checks, our DFT code's and VASP's sizes differed by over a quarter at 3 of 36 sites of Pd and 12 of 55 of Pt.", "At Ca, Pd1 and Pd2, a coarser mesh of k-points may change the gradient by up to a quarter, or by 0.04 × 10²¹ V/m² where it is small.", "Where the asymmetry is near 1, Vzz's sign and axis say little.", "The remaining notes are on the crystal's structure and ground state.", "The crystal's relaxation moved far from the starting structure."]}, "run_times": {"this_property": ["Our DFT code, r²SCAN single point with electric field gradients, 2 runs (8 atoms): 12 s (1,125 k-points) and 21 s (2,560 k-points) on 16 vCPUs (AMD EPYC).", "Our DFT code, r²SCAN single point (8 atoms, 576 k-points): 29 s on 4 vCPUs (AMD EPYC).", "Together these used 11 vCPU-minutes."]}}